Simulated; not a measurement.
{"formula": "BaCuTaS4", "space_group": "P2_1/m", "property": "orbital make-up of the electronic states", "method": {"name": "r²SCAN+rVV10, with Löwdin's projections of the states", "program": "our DFT code", "known_error": "In our tests on 61 crystals, our DFT code and VASP agreed within 0.05 eV on a centre and 1 point on a share nine times in ten, but another choice of orbitals often changes a share by 10 to 60% of itself, and typically moves a centre by 0.1 eV, or by 0.3 for an early metal's d and 0.7 for a metal's p."}, "notes": ["Our DFT code projects the states on free atoms' orbitals, made orthogonal by Löwdin's method, and our own script averages over energy, so counts and shares are approximate.", "A shell's centre is the mean energy of the middle 80% of its filled states, over all its element's atoms, and its marks are the means around their 10% and 90% points. Its count includes its share of the bonds, so a formally empty shell has one too.", "Energies are from the valence-band top, and states are counted down to −12 eV, or −17 for Ba 5p, Ta 5d and S 3p. A shell may have gaps between its marks, so its centre is a mean and needn't be a level. Weight in a distant band can pull a mark far out, and the centre too.", "The shares of the highest filled and the lowest empty state are means over any states that are degenerate with them. Those within 0.3 eV can differ, since a flatter band nearby can outweigh that state.", "The rest of the states lies in shells that aren't named, such as most elements' outer s, or in no orbital, as between the atoms. Most metals' empty p shells aren't projected on, so their neighbours' counts and shares take in part of that weight.", "The empty d shell of Ba is projected on for the shares, and not for the counts.", "The d shell of Ba is wide enough to take in part of the neighbours' states, so its weight in the filled states can be too high.", "These states are calculated without spin–orbit coupling, which would split Ba 5p and Ta 5d.", "The remaining notes are on the crystal's structure and ground state.", "r²SCAN+rVV10 puts Cu's and Ag's filled d levels too high, so such a compound's gap is typically 0.6 to 1.1 eV too narrow, and can close."], "values": {"filled_shells": {"Ba 5p": {"electrons_per_atom": 6.0, "centre_eV": -13.56, "lower_mark_eV": -14.0, "upper_mark_eV": -12.7}, "Cu 3d": {"electrons_per_atom": 9.6, "centre_eV": -2.37, "lower_mark_eV": -4.0, "upper_mark_eV": -0.9}, "Ta 5d": {"electrons_per_atom": 3.8, "centre_eV": null, "lower_mark_eV": null, "upper_mark_eV": -1.6}, "S 3p": {"electrons_per_atom": 4.8, "centre_eV": -3.02, "lower_mark_eV": -4.7, "upper_mark_eV": -0.8}}, "shares_within_0.3_eV_of_the_valence_band_top_percent": {"S 3p": 76, "Cu 3d": 18, "Ta 5d": 3, "Ba 5d": 2, "the rest": 1}, "shares_within_0.3_eV_of_the_conduction_band_bottom_percent": {"Ta 5d": 45, "Ba 5d": 27, "S 3p": 16, "Cu 3d": 1, "the rest": 10}, "shares_of_the_highest_filled_state_percent": {"S 3p": 81, "Cu 3d": 15, "Ta 5d": 2, "Ba 5d": 1, "the rest": 1}, "shares_of_the_lowest_empty_state_percent": {"Ta 5d": 40, "Ba 5d": 36, "S 3p": 15, "the rest": 9}}, "structure": {"cell": {"a": 5.49, "b": 7.136, "c": 9.16, "beta": 107.48}, "sites": [["Ba", "2e", 0.1905, 0.25, 0.355], ["Cu", "2e", 0.6507, 0.25, 0.7896], ["Ta", "2e", 0.1531, 0.25, 0.7921], ["S", "2e", 0.0059, 0.25, 0.9964], ["S", "2e", 0.7979, 0.25, 0.5767], ["S", "4f", 0.3885, 0.5074, 0.7795]], "relaxed_in": "r²SCAN+rVV10", "starting_structure": "a calculated one from the Alexandria database"}, "ground_state": {"method": "r²SCAN+rVV10", "program": "our DFT code", "energy_above_hull_meV_per_atom": 68, "magnetic_order": "none"}, "notes_on_the_results": {"notes": ["Part of Ta 5d lies far down, among the s bands, which pull its lower mark down to −9.7 eV, and can pull its centre too, which comes out at −3.71 eV, so neither is given as a value.", "The highest energy at which Ba 5p holds most of the states is −13.28 eV, with no empty range between that and the next filled states."]}, "run_times": {"this_property": ["Our DFT code, r²SCAN+rVV10 single point with density of states, 2 runs (14 atoms, 60 k-points, 616-point k-mesh for the density of states): 38 to 41 s each on 16 vCPUs (AMD EPYC).", "Of these, the runs added for the analysis of the shells (methods run: r²SCAN+rVV10) used 10 vCPU-minutes.", "Of these, the runs added for the analysis of the band edges (methods run: r²SCAN+rVV10) used 11 vCPU-minutes.", "A calculation may also rest on runs that weren't added for it."]}}